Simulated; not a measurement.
{"formula": "La2NiGa", "space_group": "P2_1/m", "property": "orbital make-up of the electronic states", "method": {"name": "r²SCAN, with Löwdin's projections of the states", "program": "our DFT code", "known_error": "In our tests on 61 crystals, our DFT code and VASP agreed within 0.05 eV on a centre and 1 point on a share nine times in ten, but another choice of orbitals often changes a share by 10 to 60% of itself, and typically moves a centre by 0.1 eV, or by 0.3 for an early metal's d and 0.7 for a metal's p."}, "notes": ["Our DFT code projects the states on free atoms' orbitals, made orthogonal by Löwdin's method, and our own script averages over energy, so counts and shares are approximate.", "A shell's centre is the mean energy of the middle 80% of its filled states, over all its element's atoms, and its marks are the means around their 10% and 90% points. Its count includes its share of the bonds, so a formally empty shell has one too.", "Energies are from the Fermi level, and states are counted down to −12 eV, or −17 for La 5d, Ga 4s and Ga 4p. A shell may have gaps between its marks, so its centre is a mean and needn't be a level. Weight in a distant band can pull a mark far out, and the centre too.", "Densities of states are of both spins, and are converged to about 5%, except beside narrow peaks and in dips. Those at the Fermi level are averaged over about 0.1 eV, so beside a steep edge they take in its tail.", "The rest of the states lies in shells that aren't named, such as most elements' outer s, or in no orbital, as between the atoms. Most metals' empty p shells aren't projected on, so their neighbours' counts and shares take in part of that weight.", "The d shell of La is wide enough to take in part of the neighbours' states, so its weight in the filled states and at the Fermi level can be too high.", "The f shell of La is empty in the free atom, so its count is mixed in from other states, and its weight in the filled states and at the Fermi level depends much on the projection."], "structure": {"cell": {"a": 5.301, "b": 4.476, "c": 8.492, "beta": 96.76}, "sites": [["La", "2e", 0.2175, 0.25, 0.4519], ["La", "2e", 0.7379, 0.25, 0.9006], ["Ni", "2e", 0.1788, 0.25, 0.7974], ["Ga", "2e", 0.6894, 0.25, 0.2609]], "relaxed_in": "r²SCAN", "starting_structure": "a calculated one from the Alexandria database"}, "values": {"filled_shells": {"La 5d": {"electrons_per_atom": 2.3, "centre_eV": -1.58, "lower_mark_eV": -4.6, "upper_mark_eV": -0.2}, "La 4f": {"electrons_per_atom": 0.2, "centre_eV": -1.27, "lower_mark_eV": -2.9, "upper_mark_eV": -0.2}, "Ni 3d": {"electrons_per_atom": 8.8, "centre_eV": -1.92, "lower_mark_eV": -2.5, "upper_mark_eV": -1.1}, "Ga 4s": {"electrons_per_atom": 1.2, "centre_eV": -6.35, "lower_mark_eV": -6.8, "upper_mark_eV": -4.3}, "Ga 4p": {"electrons_per_atom": 2.3, "centre_eV": -1.76, "lower_mark_eV": -3.3, "upper_mark_eV": -0.4}}, "states_at_the_fermi_level_per_eV_per_atom": 0.85, "mean_states_per_eV_per_atom_in_ranges_from_the_fermi_level": {"−1.5 to 0 eV": 0.9, "−0.3 to 0 eV": 0.91, "0 to 0.3 eV": 0.71, "0 to 1.5 eV": 0.8}, "shares_at_the_fermi_level_percent": {"La 5d": 56, "Ga 4p": 15, "Ni 3d": 13, "La 4f": 6, "Ga 4s": 1, "the rest": 10}, "states_at_the_fermi_level_per_eV_per_atom_of_its_element": {"La 5d": 0.94, "La 4f": 0.096, "Ni 3d": 0.45, "Ga 4s": 0.032, "Ga 4p": 0.51}}, "ground_state": {"method": "r²SCAN", "program": "our DFT code", "energy_above_hull_meV_per_atom": 14, "magnetic_order": "none"}, "notes_on_the_results": {"notes": ["Within 1.5 eV of the Fermi level the density of states, per eV and atom and averaged over about 0.1 eV, is highest (1.25) at the upper end of that range. Within 1.5 eV of the Fermi level it is lowest (0.48) at +0.30 eV."]}, "run_times": {"this_property": ["Our DFT code, r²SCAN single point with density of states (8 atoms, 280 k-points, 1,560-point k-mesh for the density of states): 33 s on 16 vCPUs (AMD EPYC)."]}}